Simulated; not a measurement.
{"formula": "CrP", "space_group": "Pnma", "property": "electric field gradients and quadrupole couplings", "method": {"name": "r²SCAN", "program": "dft", "known_error": "In our tests on 74 crystals, none a known magnet or with a U, 83 quadrupole couplings lay typically 10% from the measured ones, but small ones can be far off, and in four salts with nearly degenerate d orbitals Fe's Mössbauer splittings were mostly 1.6 to 3 times too large."}, "notes": ["The gradients are for atoms at rest. Vzz is the tensor's principal value of largest size. A coupling is the size of eQVzz/h, for the isotope's tabulated quadrupole moment Q (Stone, IAEA, INDC(NDS)-0833, 2021).", "The gradients are those of the magnetic state, whose order, uneven filling of the orbitals or slight distortion can give a site a gradient or an asymmetry that the structure's symmetry forbids. Where it makes a site's atoms differ, the largest is given. An NQR line leaves out the hyperfine field of that order, which would split it.", "The remaining notes are on the crystal's structure and ground state.", "A non-collinear magnetic order, of which none was calculated, may be lower.", "r²SCAN can give a metal moments that are too large, or that the real one lacks, and can choose the wrong order."], "caution": "Some of these results are doubtful; see the notes after them.", "structure": {"cell": {"a": 5.367, "b": 3.481, "c": 5.963}, "sites": [["Cr", "4c", 0.0123, 0.25, 0.2078], ["P", "4c", 0.1995, 0.25, 0.5785]], "relaxed_in": "r²SCAN", "starting_structure": "a calculated one from the Materials Project"}, "values": {"sites": {"Cr": {"Vzz_1e21_V_per_m2": -2.06, "asymmetry": 0.53, "Vzz_axis": "at 26° to its shortest bond (to P)", "isotope": "53Cr", "quadrupole_coupling_size_MHz": 7.45, "highest_NQR_line_MHz": 3.9}, "P": {"Vzz_1e21_V_per_m2": -2.38, "asymmetry": 0.46}}}, "ground_state": {"method": "r²SCAN", "program": "dft", "energy_above_hull_meV_per_atom": 0, "magnetic_order": "antiferromagnetic"}, "notes_on_the_results": {"notes": ["By Löwdin's projections, Cr's d orbitals hold 5.07 electrons, and dxy + dx²−y² − (dxz + dyz)/2 − dz² is −0.01, with z along the axis of Vzz. These counts move charge from anions to cations, so they compare only between sites with like neighbours, and to about 0.03 electron. A positive imbalance makes Vzz more positive, but uneven p orbitals, which aren't counted, often outweigh it.", "At P, a coarser mesh of k-points may change the gradient by up to a quarter, or by 0.04 × 10²¹ V/m² where it is small.", "The remaining notes are on the crystal's structure and ground state.", "Learned potentials relaxed some other structures of this formula and put them higher, and DFT didn't calculate them, so one may still be lower."]}, "run_times": {"this_property": ["r²SCAN single point with electric field gradients, 2 runs (8 atoms, spin-polarised): 35 s (1,620 k-points) and 3.0 min (3,520 k-points) on 16 vCPUs (AMD EPYC).", "r²SCAN single point (8 atoms, 792 k-points, spin-polarised): 21 s on 16 vCPUs (AMD EPYC).", "Together these used 63 vCPU-minutes."]}}